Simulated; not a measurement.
{"formula": "VP4O12", "space_group": "C2/c", "property": "refractive index and optical absorption", "method": {"name": "r²SCAN+U by independent particles, moved to HSE06's gap, without excitons, local fields, phonons or spin–orbit coupling", "program": "dft", "known_error": "We have no test on magnets, and in our tests on 54 other crystals with direct gaps over 1.2 eV, it missed the refractive index measured below the gap by 3% on average."}, "notes": ["In a magnet one shift for all transitions is crude, and those within an ion's own shell, which colour many such crystals, are missing.", "The onsets share the error of HSE06's gap. In our tests on seven magnetic oxides of Ti or V, HSE06's gap was 0.9 to 2.2 eV wider than the measured one.", "Coordinates of k are in the reciprocal axes of the conventional cell.", "The remaining notes are on the crystal's structure and ground state.", "r²SCAN+U can choose the wrong magnetic order, or give one to a crystal that really has none.", "A U can give moments to a compound with one d electron that really has none, as it does the metal SrVO₃, and VO₂, whose ions really pair."], "caution": "The crystal's structure or ground state is in some doubt; see the notes after the results.", "values": {"refractive_index_at_long_wavelengths": 1.77, "electronic_permittivity": 3.15, "refractive_index_at_589_nm": 1.84, "refractive_index_at_589_nm_by_polarisation": {"at 37° from c": 1.74, "along b": 1.75, "at 10° from a": 2.01}, "birefringence_at_long_wavelengths": 0.195, "birefringence_at_589_nm": 0.276, "abbe_number": 12, "onset_of_direct_absorption_at_1_per_μm_eV": 2.85, "onset_above_band_gap_eV": 0.1, "onset_of_direct_absorption_at_10_per_μm_eV": 3.39, "direct_absorption_at_589_nm_per_μm": 0, "efficiency_of_an_ideal_solar_cell_0.5_μm_thick_by_direct_absorption_percent": 6.2}, "structure": {"cell": {"a": 11.638, "b": 8.148, "c": 9.799, "beta": 116.72}, "sites": [["V", "4c", 0.25, 0.25, 0], ["P", "8f", -0.0089, 0.242, 0.0291], ["P", "8f", 0.1827, 0.0075, 0.6974], ["O", "8f", 0.0294, 0.3887, 0.4026], ["O", "8f", 0.0536, 0.0922, 0.1502], ["O", "8f", 0.0753, 0.2448, 0.944], ["O", "8f", 0.1428, 0.1602, 0.5855], ["O", "8f", 0.2287, 0.066, 0.8578], ["O", "8f", 0.2259, 0.4025, 0.8343]], "relaxed_in": "r²SCAN+U (U = 1 eV on V)", "starting_structure": "a calculated one from the Materials Project"}, "ground_state": {"method": "r²SCAN+U", "program": "dft", "energy_above_hull_meV_per_atom": 38, "magnetic_order": "antiferromagnetic", "kind_of_order_is_decided_in_this_method": false}, "notes_on_the_results": {"notes": ["Every transition is moved up by 1.30 eV, which makes the least direct gap 2.79 eV, as in HSE06. The band gap in HSE06 is 2.75 eV, and without phonons nothing is absorbed between the two.", "The transition across r²SCAN+U's least direct gap, at the zone-boundary point k = (1, 0, 0), is forbidden or nearly so: its Kane energy 2|p|²/m is under 0.01 eV. No transition at that point up to 3.0 eV higher has a mean Kane energy of 1 eV.", "Some polarisation reaches 1 per μm at 2.83 eV, and at 3.53 eV all of them do, a spread of 0.71 eV. The first polarisation lies along a and the last perpendicular to the ab plane, 87° apart.", "Up to 10 eV, the mean ε₂, smoothed by 0.1 eV, has peaks of 1.2 at 3.5 eV, 1.7 at 4.7 eV, 1.8 at 6.7 eV and 1.2 at 7.5 eV.", "Sunlight (AM1.5G) offers 3.5 mA/cm² above the band gap of 2.75 eV, of which a film 500 nm thick on a mirror, with no reflection at its front, absorbs 2.7. With only the radiative loss of a perfect absorber with that gap, a film's efficiency would be 6.2%.", "The remaining notes are on the crystal's structure and ground state.", "Another structure of this formula, one from the Materials Project in space group Pbcn, lies 19 meV per atom below the crystal.", "The magnetic order is undecided, since the lowest states are too close to rank with confidence.", "The gap depends on the order: in r²SCAN+U and on the same k-points, another state, with a net moment of 1.0 μB per formula unit, has a gap that is 0.20 eV narrower."]}, "run_times": {"this_property": ["HSE06 single point with band energies (34 atoms, 18 k-points, bands at 4 k-points, spin-polarised): 2.6 min on 16 vCPUs (Intel Xeon).", "r²SCAN+U single point with independent-particle optics (34 atoms, 100 k-points, 208 bands, k·p interpolation between the k-points, spin-polarised): 2.5 min on 16 vCPUs (Intel Xeon).", "r²SCAN+U single point with independent-particle optics (34 atoms, 100 k-points, 1 k-point for the optics, 53 empty bands, spin-polarised): 2.6 min on 16 vCPUs (Intel Xeon).", "Together these used 2.0 vCPU-hours."]}}